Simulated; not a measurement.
{"formula": "HfZrIn2", "space_group": "P4/mmm", "property": "optical response and colour of a metal", "method": {"name": "r²SCAN", "program": "dft", "known_error": "In our tests on 21 metals, its reflectance near 633 nm missed the measured one by 4 percentage points in the median, but by 19 to 28 in copper, TiN and AuAl₂, and in an earlier test by 38 in VN."}, "notes": ["The spectrum is that of independent particles, without local fields or spin–orbit coupling. The free electrons' damping isn't calculated, but taken as 0.1 eV. The transitions between bands are smeared by 0.1 eV, and their lifetimes, which would smooth peaks and dips, are left out.", "A reflectance is a flat surface's at normal incidence, and the colour is that of its mirror reflection in daylight. They and ε are means over polarisations. The film is free-standing and has that mean ε, and the sunlight is AM1.5G. The sphere is far smaller than the wavelength, and a value for a range is a mean over photon energy.", "The lowest plasmon is taken as the first energy at which ε₁ rises through zero with an ε₂ under 2, or under 5 if that zero is sharp. The strongest peak of energy loss can lie far higher. Over 8 eV ε₁ often grazes zero, so the plasmon can be many eV wide, and another zero could have counted. Its energy hasn't been tested against measurement."], "structure": {"cell": {"a": 4.414, "c": 4.441}, "sites": [["Hf", "1a", 0, 0, 0], ["Zr", "1c", 0.5, 0.5, 0], ["In", "2e", 0, 0.5, 0.5]], "relaxed_in": "r²SCAN", "starting_structure": "a calculated one from the Alexandria database"}, "values": {"unscreened_plasma_energy_of_free_electrons_eV": 5.0, "least_unscreened_plasma_energy_over_polarisations_eV": 4.2, "polarisation_of_plasmon_and_onset": "across c", "lowest_plasmon_eV": 14.2, "interband_onset_eV": null, "reflectance_percent": {"450 nm": 45, "550 nm": 47, "633 nm": 48, "650 nm": 49}, "permittivity_at_633_nm": {"ε1": 3.6, "ε2": 17}, "interband_ε2": {"0.5 eV": 31, "0.75 eV": 19, "1 eV": 13, "1.25 eV": 16, "1.5 eV": 19, "2 eV": 17, "3 eV": 16, "5 eV": 12}, "colour_CIELAB": {"L*": 74, "a*": 1, "b*": 2, "C*": 3}, "sunlight_absorbed_by_an_opaque_piece_percent": 47, "daylight_through_a_10_nm_film_percent": 28, "width_of_hyperbolic_range_eV": 0.0, "absorption_of_a_small_sphere_in_water_um2_per_um3": {"400 to 700 nm": 14, "700 to 1350 nm": 6.8}, "mean_interband_ε2_from_800_to_2500_nm": 18}, "ground_state": {"method": "r²SCAN", "program": "dft", "energy_above_hull_meV_per_atom": 1, "magnetic_order": "none"}, "notes_on_the_results": {"notes": ["The free electrons' plasma energy is 5.00 eV (5.4 across c and 4.2 along c). The plasmon is given for light polarised across c, where the crystal conducts best. That polarisation's ε₁ first rises through zero at 1.29 eV, but with an ε₂ of 16 that is too damped to count as a plasmon. The lowest zero that is sharp, or has little loss, is the plasmon at 14.20 eV.", "Up to 8 eV, the mean ε₂ of the transitions between bands has a local peak of 20 at 1.4 eV. For light polarised across c, the ε₂ of the transitions between bands is already over 1 at 0.3 eV, the lowest energy that is looked at, so no onset is given. A clear window, in which it stays under 1 just above the plasmon, is looked for only where the plasmon lies under 5 eV.", "The absorption of a small sphere of it in water has no strong, clear peak between 0.5 and 5 eV, but rises to 42 μm² per μm³ by 5 eV. The sphere's plasmon needs ε₁ near −3.5 and a small ε₂.", "From 4.05 eV to 5.34 eV, ε₁ is negative for one polarisation and positive for another, and that is the widest of several such stretches. But to count as hyperbolic it has to be larger in size than ε₂ in both, and no such range is 0.05 eV wide. Within that stretch it comes nearest at 4.85 eV, where ε is −3.1 + 13i across c and 2.4 + 10i along c."]}, "run_times": {"this_property": ["r²SCAN single point with independent-particle optics (4 atoms, 686 k-points, 69 bands, k·p interpolation between the k-points): 51 s on 4 vCPUs (AMD EPYC)."]}}